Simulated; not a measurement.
{"formula": "MoSi2", "space_group": "I4/mmm", "property": "relaxed structure and ground state", "method": {"name": "PBE+D3", "program": "dft", "in_general": "The crystal is relaxed with density functional theory in a plane-wave PAW code, using PBE+D3, with spin. That is PBE, a GGA functional, with the D3(BJ) correction for dispersion forces. DFT starts from a learned potential's guess (PET-MAD or PET-OMat) where that lies near the starting structure, and from the starting structure too where the guess goes far. A few collinear magnetic orders are tried wherever a moment survives, and the relaxation keeps the starting symmetry unless such an order lowers it. All this is at 0 K, for perfectly ordered crystals, without zero-point energy, spin–orbit coupling or a Hubbard U."}, "values": {"volume_Å3_per_atom": 13.13, "density_g_per_cm3": 6.41, "formation_energy_eV_per_atom": -0.627, "band_gap_eV": 0.0, "magnetic_order": "none"}, "structure": {"cell": {"a": 3.179, "c": 7.795}, "sites": [["Mo", "2a", 0, 0, 0], ["Si", "4e", 0, 0, 0.3347]], "relaxed_in": "PBE+D3", "starting_structure": "a measured one from the Crystallography Open Database", "before_relaxation": {"space_group": "I4/mmm", "cell": {"a": 3.2, "c": 7.861}, "sites": [["Mo", "2a", 0, 0, 0], ["Si", "4e", 0, 0, 0.333]]}}, "measured": ["Measured at an unlisted temperature: a = 3.200 Å and c = 7.861 Å (Zeitschrift für Physikalische Chemie (Leipzig) 128, 39, 1927; COD 1010282). Cells that old were often given in kX units, and so may be 0.2% too short. The relaxed volume is 2.1% smaller. In the measured cell, the relaxed fractional coordinates put every atom within 0.02 Å of its measured place."], "notes_on_the_results": {"notes": ["Relaxed MoSi₂: space group I4/mmm, 3 atoms in the primitive cell, 13.13 Å³ per atom, 6.41 g/cm³", "Neighbours: Mo has 10 Si (8 at 2.59 and 2 at 2.61 Å) and 4 Mo at 3.18 Å. Si has 5 Si (1 at 2.58 and 4 at 2.61 Å) and 5 Mo (4 at 2.59 and 1 at 2.61 Å).", "Formation energy: −0.627 eV per atom, from bcc Mo (space group Im-3m) and Si (space group Fd-3m).", "Magnetism: no moments. No lower state came from starting with parallel spins.", "Band gap (PBE+D3): none, so it is a metal. Its electrons could fill whole bands, but these overlap the next by at least 0.97 eV. The density of states at the Fermi level, averaged over about 0.1 eV, is 0.08 per eV per atom."]}, "run_times": {"this_calculation": ["PBE+D3 single point, 4 runs (3 atoms): from 2 s (200 k-points, spin-polarised) to 5 s (864 k-points, spin-polarised, light settings) on 4 vCPUs, summing to 12 s.", "PBE+D3 relaxation, 2 runs (3 atoms): 4 s (972 k-points, 6 steps) and 23 s (5,400 k-points, 5 steps) on 4 vCPUs (AMD EPYC).", "PBE+D3 single point with band energies (3 atoms, 1,125 k-points, bands at 460 k-points): 3 s on 4 vCPUs (AMD EPYC).", "s-dftd3, D3 dispersion energies at several volumes (3 atoms): 1 s on 4 vCPUs (Intel Xeon).", "Together these used 2.9 vCPU-minutes."]}}